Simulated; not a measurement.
{"formula": "CuCoMnO4", "space_group": "P4_122", "property": "effective masses", "method": {"name": "r²SCAN+U without spin–orbit coupling or phonons, as the bare bands' conductivity masses, averaged over each edge's carriers at 300 K", "program": "The DFT code and BoltzTraP2 26.3.1"}, "notes": ["A carrier's mass is the harmonic mean over directions.", "The distance to the next band is the least at one k-point, among the states within 0.1 eV of the edge.", "A density-of-states mass is that of one band with both spins which would hold as many carriers.", "The moments are held in their order, which a real crystal may have lost at 300 K. Another order, even of nearly the same energy, can halve or double a heavy mass.", "These masses can depend strongly on the U, and with the same U two codes differed by a quarter in one of our tests. Real carriers in such a crystal may hop as small polarons, which are left out.", "Coordinates of k are in the reciprocal axes of the conventional cell.", "The remaining notes are on the crystal's structure and ground state.", "r²SCAN binds monovalent Cu in oxides too weakly against divalent Cu and the metal, by about 0.1 eV for each Cu atom in our test against measurement. So it makes Cu₂O unstable against CuO and Cu, though the real one is stable.", "In our tests on oxides, the gap in r²SCAN with a U missed measured ones by 0.5 eV on average, and was about as often too wide as too narrow.", "r²SCAN+U can choose the wrong magnetic order, or give one to a crystal that really has none."], "caution": "Some of these results are doubtful; see the notes after them.", "structure": {"cell": {"a": 5.769, "c": 8.186}, "sites": [["Cu", "4c", 0.2489, 0.2489, 0.375], ["Co", "4a", 0, 0.2471, 0], ["Mn", "4b", 0.5, 0.244, 0], ["O", "8d", 0.0257, 0.2473, 0.7653], ["O", "8d", 0.2486, 0.472, 0.987]], "relaxed_in": "r²SCAN+U (U = 2.3 eV on Co and 1.7 eV on Mn)", "starting_structure": "a calculated one from the Open Quantum Materials Database"}, "values": {"electron_mass_mₑ": 1.1, "electron_masses_by_direction_mₑ": {"in the ab plane": 1.4, "along c": 0.88}, "electron_density_of_states_mass_mₑ": 1.3, "effective_density_of_conduction_states_at_300_K_per_cm3": 3.6e+19, "conduction_bottom_at": "near k = (0, 0, 0.23)", "distance_to_the_next_conduction_band_of_its_spin_eV": 0.06, "distance_to_the_conduction_bottom_of_the_other_spin_eV": 1.16, "hole_mass_mₑ": 3.4, "hole_masses_by_direction_mₑ": {"in the ab plane": 3.3, "along c": 3.6}, "hole_density_of_states_mass_mₑ": 3.7, "effective_density_of_valence_states_at_300_K_per_cm3": 1.8e+20, "valence_top_at": "Γ", "distance_to_the_next_valence_band_of_its_spin_eV": 0.0, "distance_to_the_valence_top_of_the_other_spin_eV": 0.43}, "ground_state": {"method": "r²SCAN+U", "program": "dft", "energy_above_hull_meV_per_atom": 40, "magnetic_order": "ferrimagnetic"}, "notes_on_the_results": {"notes": ["Two bands of one spin meet at the valence top, to within 5 meV.", "HSE06 puts the conduction bottom at M, so the electrons' masses may differ from these.", "The gap of these bands, 0.19 eV, is well under HSE06's, 0.90, but HSE06 can overstate the gaps of such compounds, so either may be the nearer.", "The real crystal may be a metal, without these band edges."], "on_the_method": {"known_error": "We have no test on magnets or on bands as narrow as its holes', whose masses depend strongly on the functional and the U, and whose real carriers often hop as small polarons."}}, "run_times": {"this_property": ["r²SCAN+U single point with band energies, 9 runs (28 atoms, 192 k-points, spin-polarised): from 30 s (bands at 1 k-point) to 2.4 min (bands at 160 k-points) on 16 vCPUs (AMD EPYC), summing to 15 min.", "BoltzTraP2, band interpolation and Boltzmann transport (28 atoms, 17 bands, 533 irreducible k-points): 36 s on 4 vCPUs (AMD EPYC).", "Together these used 4.0 vCPU-hours."]}}